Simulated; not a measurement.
{"formula": "K3AuO", "space_group": "Pm-3m", "property": "surface energy and band edges", "of": {"face": "(2 1 0)", "terminations": ["KAu, with K2O at 1.16 Å beneath it as cut", "K2O, with KAu at 1.16 Å beneath it as cut"]}, "method": {"name": "r²SCAN+rVV10 on a slab, with HSE06 for the band edges that are marked so", "program": "dft", "known_error": "In our tests on ten faces, ionisation energies were on average 0.4 eV off in HSE06 and 0.8 in r²SCAN, and up to 1.1 and 1.7 too low (MgO), and seven faces' affinities 0.3 and 0.4 eV off on average, and up to 0.9 and 1.2; the surface energy is untested."}, "notes": ["The band edges are the crystal's own, and leave out the face's states in the gap, which either side may hold.", "The cut breaks 16.7 K–Au (3.66 Å) and 5.0 K–O (2.59 Å) bonds per nm², for the two new faces together.", "The slab's two sides differ, so its energy and stress are their means, and any pair of numbers is in the order of the terminations.", "The slab is bare and stoichiometric. A learned potential (PET-OMat) chose its cut and starting positions, from which r²SCAN+rVV10 relaxed it, with its middle held. A reconstruction may have been missed.", "The values leave out spin–orbit coupling."], "caution": "The crystal's structure or ground state is in some doubt; see the notes after the results.", "structure": {"cell": {"a": 5.177}, "sites": [["K", "3c", 0, 0.5, 0.5], ["Au", "1a", 0, 0, 0], ["O", "1b", 0.5, 0.5, 0.5]], "relaxed_in": "r²SCAN+rVV10", "starting_structure": "a measured one from the Crystallography Open Database", "slab": {"atoms": 45, "thickness_A": 20.8, "surface_cell": {"a": 5.18, "b": 11.58, "gamma": 90.0}}}, "values": {"mean_surface_energy_J_per_m2": 0.43, "ionisation_energy_eV": [2.73, 2.61], "electron_affinity_eV": [2.09, 1.97], "ionisation_energy_hse06_eV": [3.25, 3.22], "electron_affinity_hse06_eV": [1.8, 1.77], "filled_surface_states_above_valence_top_eV": 0.33, "mean_tensile_surface_stress_averaged_over_directions_N_per_m": 0.3, "outer_atoms_move_out_from_slab_middle_A": [{"K": -0.3, "Au": -0.34}, {"K": {"least": -0.26, "greatest": 0.46}, "O": -0.09}]}, "ground_state": {"method": "r²SCAN+rVV10", "program": "dft", "energy_above_hull_meV_per_atom": 31, "magnetic_order": "none"}, "notes_on_the_results": {"notes": ["Another cut of this face gives 0.43 J/m².", "The remaining notes are on the crystal's structure and ground state.", "Learned potentials relaxed some other structures of this formula and put them higher, and DFT didn't calculate them, so one may still be lower.", "In our tests on compounds of Rh, Ir, Pd, Pt or Au with oxygen or a halogen, so narrow a gap in r²SCAN+rVV10 was typically 45 to 65% narrower than HSE06's, which may itself be too wide."]}, "run_times": {"this_property": ["The learned potential PET-OMat, first guess at the structure, which DFT may not use (5 atoms): 11 s on 4 vCPUs (AMD EPYC).", "The learned potential PET-OMat, screening and relaxations of candidate slabs, 3 runs (at most 128 atoms): from 41 s (1 face) to 2.5 min (7 faces) on 16 vCPUs, summing to 5.4 min.", "r²SCAN+rVV10 single point, 12 runs: from 7 s (5 atoms, 252 k-points) to 57 s (30 atoms, 8 k-points, cell with vacuum) on 4 vCPUs, summing to 5.5 min.", "r²SCAN+rVV10 single point, 12 runs (cell with vacuum): from 16 s (20 atoms, 24 k-points) to 98 s (45 atoms, 55 k-points) on 16 vCPUs, summing to 8.6 min.", "r²SCAN+rVV10 relaxation in a fixed cell, 10 runs (cell with vacuum): from 12 s (15 atoms, 25 k-points, 4 steps) to 1.7 min (90 atoms, 6 k-points, 5 steps) on 16 vCPUs (AMD EPYC), summing to 7.9 min.", "r²SCAN+rVV10 single point with band energies, 5 runs (cell with vacuum): from 18 s (20 atoms, 36 k-points, bands at 17 k-points) to 3.1 min (90 atoms, 9 k-points, bands at 12 k-points) on 16 vCPUs (AMD EPYC), summing to 6.7 min.", "r²SCAN+rVV10 single point with band energies, 2 runs (5 atoms, bands at 1 k-point): 5 s (108 k-points) and 5 s (128 k-points) on 4 vCPUs (Intel Xeon).", "HSE06 single point with band energies (5 atoms, 108 k-points, bands at 1 k-point): 14 s on 16 vCPUs (AMD EPYC).", "HSE06 single point, 5 runs (cell with vacuum): from 31 s (15 atoms, 16 k-points) to 2.9 min (60 atoms, 4 k-points) on 16 vCPUs (AMD EPYC), summing to 8.0 min.", "Together these used 10 vCPU-hours.", "These runs were for 5 cuts of its faces together."]}}